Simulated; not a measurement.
{"formula": "AgCNH2S2", "space_group": "I-42d", "property": "Bader charges", "method": {"name": "r²SCAN, with Bader's analysis of the density", "program": "our DFT code", "known_error": "In our tests on over 100 crystals, our DFT code's and VASP's mean charges of an element differed by 0.01 e in the median, and by about 0.3 e at most, in perchlorates, where our DFT code's match a calculation with all the electrons."}, "notes": ["A Bader charge is not an oxidation state: in a salt it's usually smaller, and in an alloy it also counts how the atoms share the space.", "Our own script averages the atoms' charges, and gives any maximum of the density on a bond between two like atoms of a non-metal or metalloid to those atoms.", "The remaining notes are on the crystal's structure and ground state.", "r²SCAN puts Cu's and Ag's filled d levels too high, so such a compound's gap is typically 0.6 to 1.1 eV too narrow, and can close."], "values": {"mean_charges_e": {"Ag": 0.46, "C": 0.27, "N": -1.29, "H": 0.47, "S": -0.18}, "mean_basin_volumes_Å3": {"Ag": 20.2, "C": 8.9, "N": 16.1, "H": 2.7, "S": 23.2}}, "structure": {"cell": {"a": 8.057, "c": 12.046}, "sites": [["Ag", "8c", 0, 0, 0.151], ["C", "8d", 0.369, 0.25, 0.125], ["N", "8d", 0.5327, 0.25, 0.125], ["H", "16e", 0.0975, 0.6558, 0.589], ["S", "16e", 0.1006, 0.734, 0.9509]], "relaxed_in": "r²SCAN", "starting_structure": "a calculated one from the Materials Project"}, "ground_state": {"method": "r²SCAN", "program": "our DFT code", "energy_above_hull_meV_per_atom": 76, "magnetic_order": "none"}, "run_times": {"this_property": ["Our DFT code, r²SCAN single point with Bader charges (28 atoms, 5×5×5 k-mesh): 54 s on 4 vCPUs (AMD EPYC)."]}}